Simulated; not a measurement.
{"formula": "BaLaBiO4", "space_group": "Imma", "property": "lattice thermal conductivity", "of": {"temperature_K": 300}, "method": {"name": "harmonic phonons by finite displacements in r²SCAN", "program": "Our DFT code for the forces and phonopy 4.13 for the interpolation, with our own scripts for the force constants and sums", "known_error": "In our tests of r²SCAN, 11 of 136 crystals with a measured structure had an imaginary mode, and in 7 crystals whose lowest mode was at 20i to 73i cm⁻¹, VASP's lay within 9 cm⁻¹ of it."}, "notes": ["Wavevectors q are in the reciprocal axes of the conventional cell.", "The vibrations are calculated without spin–orbit coupling, which can shift them with such heavy atoms.", "The remaining notes are on the crystal's structure and ground state.", "With spin–orbit coupling a gap in r²SCAN is usually too narrow, so it needn't be nearer the real one than the gap without."], "structure": {"cell": {"a": 7.265, "b": 7.474, "c": 10.318}, "sites": [["Ba", "4e", 0, 0.25, 0.6239], ["La", "4a", 0, 0, 0], ["Bi", "4c", 0.25, 0.25, 0.25], ["O", "8h", 0, 0.035, 0.2354], ["O", "8i", 0.2142, 0.25, 0.018]], "relaxed_in": "r²SCAN", "starting_structure": "a calculated one from the Alexandria database"}, "values": {"conductivity_W_per_m_K": null}, "ground_state": {"method": "r²SCAN", "program": "our DFT code", "energy_above_hull_meV_per_atom": 111, "magnetic_order": "none"}, "notes_on_the_results": {"notes": ["No conductivity was calculated, since the Boltzmann equation needs every phonon to be real.", "There are imaginary modes at 5 of the 5 wavevectors that were calculated. The lowest calculated mode is 180i cm⁻¹ at q = (0, 1/2, 1/2). It has 85% of its kinetic energy on O and 13% on Bi, and moves the atoms mostly along a. O moves furthest. So the crystal would distort at 0 K, unless zero-point motion prevents it. Heat can make such a structure stable, which harmonic phonons can't show.", "The remaining notes are on the crystal's structure and ground state.", "Without spin–orbit coupling, a wide gap in r²SCAN of an oxide of Bi is typically within about 10% of the measured edge of absorption."]}, "run_times": {"this_property": ["Our DFT code, r²SCAN single point, 19 runs (14 atoms, 4×4×4 k-mesh): 16 to 34 s each on 4 vCPUs (AMD EPYC), summing to 9.5 min.", "Our DFT code, r²SCAN single point, 46 runs (28 atoms, 32 k-points): 17 to 24 s each on 16 vCPUs (AMD EPYC), summing to 15 min.", "Our DFT code, r²SCAN DFPT permittivity and Born charges with their ground state (14 atoms, 72 k-points, further k-points of its own for the field's response): 18 s on 16 vCPUs (AMD EPYC).", "phonopy, phonon spectrum and thermal properties from given force constants (14 atoms): 9 s on 4 vCPUs (Intel Xeon).", "phonopy, phonon density of states from given force constants (14 atoms): 4 s on 4 vCPUs (Intel Xeon).", "Together these used 4.7 vCPU-hours."]}}